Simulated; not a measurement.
{"series": "Ions by the loss of NH2 from GeH₃₋ₙ(NH2)ₙ, in the gas", "what_changes": "the number of H ligands that NH2 replaces, n", "about": "These values are gathered from the members' own records, and the series may have further members that aren't given here. A pair of members is compared in the methods that have both. The methods disagree on it if two put it in opposite orders, each by more than any stated margin, and it's otherwise too close to tell if one is within that margin. Signs are counted likewise. A percentage is null where the mean size is within the margin. Agreement between methods doesn't show that they're right.", "quantities": [{"quantity": "the threshold at 0 K of dissociative attachment, with the electron on what is lost, in eV", "methods_and_checks": ["A threshold is the least energy that an electron has to bring for the parts at rest, with no barrier or resonance calculated, and a negative one means that the step gives out energy. Single points in PySCF, in a triple-zeta basis with diffuse functions (quadruple zeta for CCSD(T)), on ωB97X-D3(BJ) structures, with a shared spin–orbit shift and, unless the value is vertical, zero-point energy. A member may never have been made. Each ion has the lowest form that any start reached. Other isomers weren't searched for, and may lie lower. Thresholds of attachment aren't checked against measurements."], "members": [{"member": "e⁻ + GeH2(NH2) → GeH2 + NH2⁻", "ωB97M-V": 1.81, "PBE0-D3(BJ)": 2.06, "r²SCAN-D4": 2.11, "B2GP-PLYP-D3(BJ)": 1.93, "CCSD(T)": 1.8}, {"member": "e⁻ + GeH(NH2)2 → GeH(NH2) + NH2⁻", "ωB97M-V": 1.12, "PBE0-D3(BJ)": 1.35, "r²SCAN-D4": 1.36, "B2GP-PLYP-D3(BJ)": 1.2, "CCSD(T)": 1.1}, {"member": "e⁻ + Ge(NH2)3 → Ge(NH2)2 + NH2⁻", "ωB97M-V": 0.72, "PBE0-D3(BJ)": 0.96, "r²SCAN-D4": 0.96, "B2GP-PLYP-D3(BJ)": 0.79, "CCSD(T)": 0.72}], "agreement": {"margin": 0.05, "all methods": {"on_each_member's_sign": {"agree": 3, "disagree": 0}, "on_each_pair's_order": {"agree": 3, "disagree": 0}}, "PBE0-D3(BJ) against ωB97M-V": {"on_each_member's_sign": {"agree": 3, "disagree": 0}, "on_each_pair's_order": {"agree": 3, "disagree": 0}, "mean_difference": 0.24, "mean_absolute_difference_as_percent_of_the_mean_size": 19.7, "mean_absolute_difference_in_changes_between_members_as_percent_of_their_mean_size": 1.8}, "r²SCAN-D4 against ωB97M-V": {"on_each_member's_sign": {"agree": 3, "disagree": 0}, "on_each_pair's_order": {"agree": 3, "disagree": 0}, "mean_difference": 0.26, "mean_absolute_difference_as_percent_of_the_mean_size": 21.4, "mean_absolute_difference_in_changes_between_members_as_percent_of_their_mean_size": 5.5}, "B2GP-PLYP-D3(BJ) against ωB97M-V": {"on_each_member's_sign": {"agree": 3, "disagree": 0}, "on_each_pair's_order": {"agree": 3, "disagree": 0}, "mean_difference": 0.09, "mean_absolute_difference_as_percent_of_the_mean_size": 7.4, "mean_absolute_difference_in_changes_between_members_as_percent_of_their_mean_size": 4.6}, "CCSD(T) against ωB97M-V": {"on_each_member's_sign": {"agree": 3, "disagree": 0}, "on_each_pair's_order": {"agree": 3, "disagree": 0}, "mean_difference": -0.01, "mean_absolute_difference_as_percent_of_the_mean_size": 0.8, "mean_absolute_difference_in_changes_between_members_as_percent_of_their_mean_size": 1.8}}}, {"quantity": "the threshold at 0 K of dissociative ionisation, in eV", "methods_and_checks": ["A threshold is the least energy that an electron has to bring for the parts at rest, with no barrier or resonance calculated, and a negative one means that the step gives out energy. Single points in PySCF, in a triple-zeta basis with diffuse functions (quadruple zeta for CCSD(T)), on ωB97X-D3(BJ) structures, with a shared spin–orbit shift and, unless the value is vertical, zero-point energy. A member may never have been made. Each ion has the lowest form that any start reached. Other isomers weren't searched for, and may lie lower. The check that follows covers only the members that are marked as within it. On 16 measured thresholds of dissociative ionisation (of halomethanes, three hydrides and three carbonyls), ωB97M-V is off by a mean of 0.25 eV (2.1%), which passes the limit of 3% that was set beforehand, as do its trends."], "members": [{"member": "e⁻ + GeH2(NH2) → GeH2⁺ (as loosely held pieces) + NH2 + 2 e⁻", "note": "GeH2⁺ has 2 stretched or broken Ge–H bonds (2.19 Å) and 1 new H–H contact at a bonding distance (0.77 Å). Without the long bonds, its pieces are Ge (Hirshfeld charge +0.82) and H2 (Hirshfeld charge +0.18). So this value isn't comparable with an intact ion's.", "ωB97M-V": 11.22, "PBE0-D3(BJ)": 11.4, "r²SCAN-D4": 11.54, "B2GP-PLYP-D3(BJ)": 11.32, "CCSD(T)": 11.41}, {"member": "e⁻ + GeH(NH2)2 → GeH(NH2)⁺ + NH2 + 2 e⁻", "ωB97M-V": 10.5, "PBE0-D3(BJ)": 10.52, "r²SCAN-D4": 10.5, "B2GP-PLYP-D3(BJ)": 10.5, "CCSD(T)": 10.58}, {"member": "e⁻ + Ge(NH2)3 → Ge(NH2)2⁺ + NH2 + 2 e⁻", "ωB97M-V": 10.08, "PBE0-D3(BJ)": 10.04, "r²SCAN-D4": 9.98, "B2GP-PLYP-D3(BJ)": 10.08, "CCSD(T)": 10.17}], "agreement": {"margin": 0.05, "all methods": {"on_each_member's_sign": {"agree": 3, "disagree": 0}, "on_each_pair's_order": {"agree": 3, "disagree": 0}}, "PBE0-D3(BJ) against ωB97M-V": {"on_each_member's_sign": {"agree": 3, "disagree": 0}, "on_each_pair's_order": {"agree": 3, "disagree": 0}, "mean_difference": 0.0533, "mean_absolute_difference_as_percent_of_the_mean_size": 0.8, "mean_absolute_difference_in_changes_between_members_as_percent_of_their_mean_size": 19.3}, "r²SCAN-D4 against ωB97M-V": {"on_each_member's_sign": {"agree": 3, "disagree": 0}, "on_each_pair's_order": {"agree": 3, "disagree": 0}, "mean_difference": 0.0733, "mean_absolute_difference_as_percent_of_the_mean_size": 1.3, "mean_absolute_difference_in_changes_between_members_as_percent_of_their_mean_size": 36.8}, "B2GP-PLYP-D3(BJ) against ωB97M-V": {"on_each_member's_sign": {"agree": 3, "disagree": 0}, "on_each_pair's_order": {"agree": 3, "disagree": 0}, "mean_difference": 0.0333, "mean_absolute_difference_as_percent_of_the_mean_size": 0.3, "mean_absolute_difference_in_changes_between_members_as_percent_of_their_mean_size": 8.8}, "CCSD(T) against ωB97M-V": {"on_each_member's_sign": {"agree": 3, "disagree": 0}, "on_each_pair's_order": {"agree": 3, "disagree": 0}, "mean_difference": 0.12, "mean_absolute_difference_as_percent_of_the_mean_size": 1.1, "mean_absolute_difference_in_changes_between_members_as_percent_of_their_mean_size": 9.6}}}, {"quantity": "the threshold at 0 K of dissociative attachment, with the electron on what remains, in eV", "methods_and_checks": ["A threshold is the least energy that an electron has to bring for the parts at rest, with no barrier or resonance calculated, and a negative one means that the step gives out energy. Single points in PySCF, in a triple-zeta basis with diffuse functions (quadruple zeta for CCSD(T)), on ωB97X-D3(BJ) structures, with a shared spin–orbit shift and, unless the value is vertical, zero-point energy. A member may never have been made. Each ion has the lowest form that any start reached. Other isomers weren't searched for, and may lie lower. Thresholds of attachment aren't checked against measurements."], "members": [{"member": "e⁻ + GeH2(NH2) → GeH2⁻ + NH2", "ωB97M-V": 1.47, "PBE0-D3(BJ)": 1.44, "r²SCAN-D4": 1.34, "B2GP-PLYP-D3(BJ)": 1.55, "CCSD(T)": 1.46}, {"member": "e⁻ + GeH(NH2)2 → GeH(NH2)⁻ + NH2", "ωB97M-V": 1.69, "PBE0-D3(BJ)": 1.67, "r²SCAN-D4": 1.59, "B2GP-PLYP-D3(BJ)": 1.75, "CCSD(T)": 1.68}], "agreement": {"margin": 0.05, "all methods": {"on_each_member's_sign": {"agree": 2, "disagree": 0}, "on_each_pair's_order": {"agree": 1, "disagree": 0}}, "PBE0-D3(BJ) against ωB97M-V": {"on_each_member's_sign": {"agree": 2, "disagree": 0}, "on_each_pair's_order": {"agree": 1, "disagree": 0}, "mean_difference": -0.025, "mean_absolute_difference_as_percent_of_the_mean_size": 1.6, "mean_absolute_difference_in_changes_between_members_as_percent_of_their_mean_size": 4.5}, "r²SCAN-D4 against ωB97M-V": {"on_each_member's_sign": {"agree": 2, "disagree": 0}, "on_each_pair's_order": {"agree": 1, "disagree": 0}, "mean_difference": -0.115, "mean_absolute_difference_as_percent_of_the_mean_size": 7.3, "mean_absolute_difference_in_changes_between_members_as_percent_of_their_mean_size": 13.6}, "B2GP-PLYP-D3(BJ) against ωB97M-V": {"on_each_member's_sign": {"agree": 2, "disagree": 0}, "on_each_pair's_order": {"agree": 1, "disagree": 0}, "mean_difference": 0.07, "mean_absolute_difference_as_percent_of_the_mean_size": 4.4, "mean_absolute_difference_in_changes_between_members_as_percent_of_their_mean_size": 9.1}, "CCSD(T) against ωB97M-V": {"on_each_member's_sign": {"agree": 2, "disagree": 0}, "on_each_pair's_order": {"agree": 1, "disagree": 0}, "mean_difference": -0.01, "mean_absolute_difference_as_percent_of_the_mean_size": 0.6, "mean_absolute_difference_in_changes_between_members_as_percent_of_their_mean_size": 0.0}}}]}